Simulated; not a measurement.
{"formula": "CsCl", "space_group": "Pm-3m", "property": "the elastic constants, and the bulk, shear and Young's moduli", "method": {"name": "small strains, starting from the crystal as relaxed in LDA", "program": "our DFT code", "run_in": "LDA", "as_run": ["Our DFT code strained the relaxed crystal, in LDA."], "in_general": "The cell is strained slightly along each independent direction, its atoms are relaxed, and the elastic constants are read from the stresses, in the ground state's own method and magnetic order. The moduli are Hill's means for a dense polycrystal at 0 K. They say how a perfect crystal gives at first, and nothing of when it yields or breaks. Our DFT code, VASP or ABINIT gives the forces and stresses, and our own scripts fit the constants to them. Outside our DFT code they also relax the atoms, and they correct VASP's stress for its cutoff."}, "notes": ["Our DFT code strained the relaxed crystal, in LDA."], "structure": {"cell": {"a": 3.97}, "sites": [["Cs", "1a", 0, 0, 0], ["Cl", "1b", 0.5, 0.5, 0.5]], "relaxed_in": "LDA", "starting_structure": "a measured one from the Crystallography Open Database"}, "values": {"bulk_modulus_in_GPa": 25, "shear_modulus_in_GPa": 14, "Young's_modulus_in_GPa": 36}, "notes_on_the_results": {"notes": ["Elastic constants in GPa (atoms relaxed under strains of about 1%): C₁₁ = 44.4, C₁₂ = 15.0, C₄₄ = 13.8.", "A polycrystal, by Hill's mean: bulk modulus 24.8 GPa, shear modulus 14.1 GPa, Young's modulus 35.6 GPa, Poisson's ratio 0.26."]}, "run_times": {"this_calculation": ["Our DFT code, LDA relaxation in a fixed cell for the elastic constants, 2 runs (2 atoms, 250 k-points, 1 step): 2 to 3 s each on 4 vCPUs (Intel Xeon)."]}}